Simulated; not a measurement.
{"material": "amorphous SiO₂/largely crystalline HfO₂ with an oxide layer of Sr, at 3.6×10¹⁴ cations/cm²", "family": "thinner and thicker dipole layers between amorphous silica and largely crystalline hafnia", "design": {"dopant": "Sr", "codopant": null, "share": 50, "cations": 4}, "added_cations_1e14_per_cm2": {"Sr": 3.63}, "method": "Learned potentials made this structure. NEP89 quenched the two films, and PET-MAD relaxed them, and then, with every mass set to 25 u, melted the middle of the stack at 5000 K, held it at 3200 K for 4.5 ps, cooled it to 1400 K in 9 ps and then to 100 K, and relaxed it. r²SCAN at 500 eV (PAW, Γ point, dipole correction) then relaxed it for up to 12 steps, towards 0.12 eV/Å. Atoms tagged 0 stayed where the potentials put them, and those tagged 2 moved as one body. The undoped stacks' and crystalline oxides' values were calculated beforehand in the DFT code, with the same PAW files. A threshold shift is the vacuum step of a blank, which is the same stack with a layer of HfO₂, less this stack's. The blank's layer has as many cations as this one. What HSE06 adds to the blank is taken from a blank with eight. No cell was tested for whether bonds still join the silica to the hafnia.", "check_against_measurements": "At this dose the method failed its check. With La, Al and Y, mean shifts from the blank were 0.165 V off, where predicting no shift gives 0.166, though the three came out in the measured order. From the stack with no layer, which wasn't the check's zero, they were 0.05 V off. The measured values were interpolated or scaled from other doses, and the other elements and quantities are unchecked at this one. Measured with Sr alone, in other stacks: the most negative of five caps of unknown dose (Kirsch et al., Applied Physics Letters, 2008), whose shifts were 0.25 to 0.6 V in size (Sivasubramani et al., VLSI Symposium 2007).", "limits": "There is no silicon channel, gate metal or fixed charge, and the layer was put at the interface by hand. The potentials have no explicit long-range electrostatics. PET-MAD's energies favour large dipoles more than r²SCAN's do, so it probably exaggerates differences between layers. The slab's free faces can set its gap. The melt's height is fixed by an assumed volume for each oxide, which the added thickness mostly repeats.", "note": "This is one small glass. Its step scatters from glass to glass by 0.6 to 1.2 V, depending on the layer, so only the mean of many is a prediction. A state's shares are as the DFT code divides it among the atoms, and another division would give other shares.", "zero_of_the_shifts": "The blank only adds HfO₂ to HfO₂, which should shift nothing, yet its vacuum step lies 0.21 ± 0.05 V from that of the stack with no layer, for an unknown cause. So the zero of these shifts is unsure by about that much, and those from the blank were mostly more negative than the measured ones.", "threshold_shift_of_all_cells_V": {"mean": -0.639, "standard_error": 0.076, "cells": 128, "mean_from_the_stack_with_no_layer": -0.425}, "r2SCAN": {"vacuum_step_hafnia_less_silica_eV": -1.751, "slab_gap_eV": 3.611, "highest_filled_state_shares": {"O": 0.94, "Si": 0.04, "Hf": 0.0, "Sr": 0.01}, "lowest_empty_state_shares": {"O": 0.43, "Si": 0.01, "Hf": 0.53, "Sr": 0.03}, "threshold_shift_V": 1.088, "largest_force_left_eV_per_angstrom": 0.064, "dopants": {"Sr": {"effective_coordination_number": 4.67, "oxygen_bond_angstrom": 2.524, "share_of_its_oxygens_on_Si": 0.83, "share_of_its_oxygens_on_Hf": 0.44}}, "Si_O_Si_bridges": 41, "oxygens_on_one_Si": 14, "O_O_bonds": 0}, "structure_from_the_learned_potentials": {"cell_angstrom": [10.5, 10.5, 28.0], "elements": "O O O O O O O O O Si O O Si Si O Si Si Si O O O O O O O Si O O O O O Si O O O O O O O O O O Si Si Si O Si O O O Si O O O Si Si O O Si Si Si O Si O Si Si O O Si O Si Si O Hf O O Hf Hf Hf O O Hf Hf O O O O Hf O O O O Hf Hf Hf Hf Hf O O O O Hf Hf O O O Hf O Hf O O O Hf Hf O O Hf O O Hf O Hf O O O Hf Hf O O O O O O Hf O O O O O O O O O O O O Sr O Sr Sr Sr O", "tags": "01101110110101000101001000100111001000011100110111111101000100000100111121112212122111121122111111222112222212221121222222121221111122122212111111111111", "positions_angstrom": [[2.528, 2.356, 7.856], [3.062, 8.561, 10.731], [9.171, 0.042, 10.822], [9.384, 2.866, 5.583], [0.099, 5.064, 15.023], [0.492, 4.366, 11.849], [8.76, 0.673, 13.451], [5.701, 1.542, 8.241], [4.454, 1.539, 10.358], [1.816, 7.898, 10.024], [9.777, 0.232, 5.853], [1.27, 6.535, 10.808], [1.121, 2.605, 8.63], [9.871, 0.47, 12.22], [4.651, 5.591, 5.314], [5.046, 5.304, 8.468], [5.757, 1.38, 6.629], [9.469, 9.278, 9.869], [10.267, 6.33, 7.669], [4.432, 3.433, 12.002], [6.161, 8.542, 7.971], [0.676, 4.146, 8.473], [9.085, 8.488, 17.682], [8.3, 8.687, 6.301], [2.06, 7.514, 8.454], [2.782, 2.344, 6.237], [1.969, 2.337, 12.82], [6.246, 7.569, 5.528], [6.214, 5.723, 7.436], [8.424, 8.129, 10.471], [0.482, 8.818, 10.128], [10.442, 5.703, 11.143], [2.756, 3.814, 5.55], [6.211, 10.37, 6.154], [6.838, 2.734, 10.978], [10.495, 1.789, 7.789], [9.468, 9.701, 8.307], [2.093, 6.323, 6.144], [4.251, 1.66, 6.015], [4.032, 9.831, 8.483], [1.37, 2.311, 10.198], [5.646, 9.659, 10.168], [6.706, 8.83, 6.474], [8.045, 3.649, 6.17], [4.994, 0.432, 9.275], [1.203, 8.48, 18.277], [3.29, 5.213, 6.132], [8.465, 8.7, 13.122], [0.63, 10.116, 12.672], [4.76, 6.854, 9.222], [9.093, 5.158, 15.502], [5.197, 4.173, 9.573], [10.046, 2.082, 11.982], [9.487, 6.513, 12.204], [1.117, 7.121, 7.183], [4.941, 3.248, 13.521], [1.428, 1.684, 5.589], [7.371, 4.934, 5.341], [9.78, 4.975, 8.435], [0.972, 2.815, 11.706], [6.162, 5.963, 5.831], [6.855, 2.518, 6.193], [9.676, 9.382, 6.737], [8.59, 4.231, 7.61], [10.389, 1.69, 6.157], [4.973, 8.5, 9.095], [3.717, 4.89, 7.662], [0.492, 8.458, 6.491], [8.471, 9.828, 14.318], [9.395, 5.307, 9.964], [5.324, 2.974, 10.681], [8.18, 7.559, 11.985], [3.579, 9.116, 22.687], [5.369, 1.052, 15.185], [8.945, 0.548, 17.088], [6.088, 2.044, 13.6], [1.83, 2.715, 22.256], [1.83, 7.964, 22.254], [7.018, 3.994, 17.075], [7.082, 6.675, 22.623], [3.601, 2.625, 18.184], [3.579, 5.3, 21.156], [5.33, 7.963, 22.255], [3.526, 0.226, 19.072], [5.894, 2.285, 16.721], [4.813, 7.672, 14.903], [7.037, 5.476, 19.008], [0.083, 0.05, 21.156], [3.717, 7.626, 17.62], [8.193, 3.761, 15.385], [0.078, 3.865, 22.68], [5.328, 9.43, 20.867], [1.919, 1.63, 18.553], [5.099, 1.339, 18.505], [5.258, 6.506, 18.37], [0.289, 9.713, 17.022], [6.23, 6.422, 14.369], [0.308, 2.858, 18.309], [0.081, 6.676, 22.623], [3.581, 1.425, 22.629], [1.83, 4.179, 20.865], [7.383, 9.67, 17.354], [3.72, 8.897, 15.992], [8.832, 9.434, 20.863], [1.832, 1.453, 20.675], [8.833, 6.705, 20.668], [8.83, 2.713, 22.249], [0.081, 9.117, 22.68], [9.196, 1.788, 18.626], [7.077, 3.864, 22.676], [5.326, 1.451, 20.669], [7.081, 1.424, 22.62], [8.693, 6.738, 18.56], [1.914, 6.773, 18.648], [5.33, 6.702, 20.671], [7.098, 10.042, 15.187], [5.328, 2.714, 22.25], [8.829, 4.182, 20.861], [8.835, 1.454, 20.667], [0.079, 5.299, 21.154], [1.832, 6.701, 20.671], [7.08, 0.048, 21.154], [0.16, 0.284, 19.042], [3.58, 3.866, 22.682], [1.785, 8.704, 15.717], [7.079, 5.299, 21.154], [3.58, 0.048, 21.16], [0.097, 5.927, 18.948], [6.719, 7.91, 18.121], [3.948, 10.364, 14.541], [3.555, 5.541, 19.066], [5.201, 10.274, 16.956], [1.833, 9.428, 20.863], [8.831, 7.966, 22.251], [6.989, 0.233, 18.979], [3.58, 6.674, 22.626], [0.08, 1.424, 22.626], [5.327, 4.18, 20.86], [5.766, 5.538, 16.647], [7.08, 9.115, 22.68], [7.548, 2.898, 18.591], [1.535, 0.823, 16.749], [8.181, 6.352, 14.832], [5.703, 4.628, 13.895], [8.766, 5.359, 17.109], [9.696, 9.354, 15.236], [0.495, 7.828, 13.886], [3.982, 2.702, 14.7], [8.072, 3.212, 12.832], [3.045, 0.107, 12.138], [1.593, 2.853, 15.158], [6.808, 6.874, 12.452]]}, "structure_after_r2SCAN": {"cell_angstrom": [10.5, 10.5, 28.0], "elements": "O O O O O O O O O Si O O Si Si O Si Si Si O O O O O O O Si O O O O O Si O O O O O O O O O O Si Si Si O Si O O O Si O O O Si Si O O Si Si Si O Si O Si Si O O Si O Si Si O Hf O O Hf Hf Hf O O Hf Hf O O O O Hf O O O O Hf Hf Hf Hf Hf O O O O Hf Hf O O O Hf O Hf O O O Hf Hf O O Hf O O Hf O Hf O O O Hf Hf O O O O O O Hf O O O O O O O O O O O O Sr O Sr Sr Sr O", "tags": "01101110110101000101001000100111001000011100110111111101000100000100111121112212122111121122111111222112222212221121222222121221111122122212111111111111", "positions_angstrom": [[2.528, 2.356, 7.856], [3.091, 8.551, 10.738], [9.262, 0.022, 10.836], [9.384, 2.866, 5.583], [0.387, 5.262, 14.905], [0.54, 4.346, 11.84], [8.985, 0.64, 13.48], [5.701, 1.542, 8.241], [4.526, 1.549, 10.389], [1.852, 7.881, 10.024], [9.777, 0.232, 5.853], [1.352, 6.494, 10.797], [1.121, 2.605, 8.63], [10.028, 0.443, 12.2], [4.651, 5.591, 5.314], [5.046, 5.304, 8.468], [5.757, 1.38, 6.629], [9.497, 9.259, 9.862], [10.267, 6.33, 7.669], [4.586, 3.436, 12.033], [6.161, 8.542, 7.971], [0.676, 4.146, 8.473], [9.426, 8.493, 17.677], [8.3, 8.687, 6.301], [2.06, 7.514, 8.454], [2.782, 2.344, 6.237], [2.103, 2.368, 12.812], [6.246, 7.569, 5.528], [6.214, 5.723, 7.436], [8.441, 8.12, 10.444], [0.493, 8.755, 10.122], [10.51, 5.683, 11.122], [2.756, 3.814, 5.55], [6.211, 10.37, 6.154], [6.937, 2.762, 10.903], [10.495, 1.789, 7.789], [9.468, 9.701, 8.307], [2.093, 6.323, 6.144], [4.251, 1.66, 6.015], [4.038, 9.842, 8.505], [1.443, 2.322, 10.185], [5.67, 9.662, 10.17], [6.706, 8.83, 6.474], [8.045, 3.649, 6.17], [5.014, 0.437, 9.286], [1.544, 8.448, 18.198], [3.29, 5.213, 6.132], [8.592, 8.697, 13.066], [0.807, 10.097, 12.608], [4.756, 6.859, 9.218], [9.378, 5.247, 15.39], [5.205, 4.176, 9.572], [10.18, 2.051, 11.964], [9.579, 6.513, 12.177], [1.117, 7.121, 7.183], [5.16, 3.218, 13.52], [1.428, 1.684, 5.589], [7.371, 4.934, 5.341], [9.78, 4.975, 8.435], [1.084, 2.814, 11.701], [6.162, 5.963, 5.831], [6.855, 2.518, 6.193], [9.676, 9.382, 6.737], [8.59, 4.231, 7.61], [10.389, 1.69, 6.157], [4.981, 8.505, 9.101], [3.717, 4.89, 7.662], [0.492, 8.458, 6.491], [8.701, 9.767, 14.289], [9.424, 5.297, 9.973], [5.409, 2.984, 10.668], [8.268, 7.545, 11.963], [3.946, 9.117, 22.618], [5.634, 1.031, 15.163], [9.308, 0.52, 16.99], [6.312, 2.02, 13.558], [2.197, 2.716, 22.187], [2.198, 7.965, 22.185], [7.382, 4.003, 16.99], [7.449, 6.676, 22.554], [3.934, 2.583, 18.099], [3.946, 5.301, 21.087], [5.697, 7.964, 22.186], [3.892, 0.2, 19.016], [6.244, 2.302, 16.661], [5.006, 7.651, 14.901], [7.389, 5.465, 18.93], [0.451, 0.052, 21.087], [4.059, 7.641, 17.602], [8.551, 3.806, 15.279], [0.445, 3.867, 22.611], [5.696, 9.432, 20.798], [2.28, 1.546, 18.47], [5.452, 1.331, 18.435], [5.604, 6.514, 18.305], [0.61, 9.64, 16.922], [6.415, 6.392, 14.383], [0.687, 2.779, 18.091], [0.448, 6.677, 22.554], [3.949, 1.427, 22.56], [2.198, 4.18, 20.796], [7.725, 9.65, 17.3], [3.943, 8.906, 15.967], [9.2, 9.435, 20.794], [2.2, 1.454, 20.606], [9.201, 6.706, 20.6], [9.197, 2.714, 22.18], [0.448, 9.119, 22.612], [9.566, 1.749, 18.528], [7.444, 3.865, 22.607], [5.694, 1.452, 20.6], [7.448, 1.425, 22.551], [9.044, 6.727, 18.502], [2.262, 6.748, 18.579], [5.697, 6.703, 20.602], [7.352, 10.0, 15.183], [5.696, 2.715, 22.181], [9.197, 4.184, 20.792], [9.203, 1.456, 20.598], [0.447, 5.3, 21.085], [2.2, 6.702, 20.602], [7.448, 0.049, 21.085], [0.522, 0.259, 18.974], [3.947, 3.868, 22.613], [2.033, 8.597, 15.623], [7.446, 5.301, 21.085], [3.947, 0.05, 21.091], [0.45, 5.89, 18.891], [7.068, 7.907, 18.076], [4.212, 10.346, 14.518], [3.92, 5.528, 19.0], [5.497, 10.292, 16.926], [2.2, 9.429, 20.794], [9.199, 7.967, 22.182], [7.367, 0.253, 18.905], [3.947, 6.676, 22.557], [0.448, 1.426, 22.557], [5.695, 4.182, 20.791], [6.098, 5.548, 16.577], [7.448, 9.117, 22.611], [7.981, 2.924, 18.478], [1.951, 0.682, 16.675], [8.384, 6.401, 14.778], [5.947, 4.578, 13.901], [9.108, 5.41, 17.007], [9.927, 9.236, 15.178], [0.74, 7.738, 13.778], [4.214, 2.662, 14.705], [8.228, 3.239, 12.724], [3.2, 0.1, 12.164], [1.827, 2.853, 15.172], [6.911, 6.851, 12.446]]}, "run_times": ["melt and quench of 2 cells with the learned potential PET-MAD, 64 runs (152 atoms): 2,214 to 6,472 s each on 4 vCPUs (AMD EPYC, Intel Xeon).", "r²SCAN relaxation, 128 runs (152 atoms): 79 to 532 s each on 16 vCPUs (AMD EPYC, Intel Xeon).", "HSE06 single point, 4 runs (152 atoms): 392 to 471 s each on 16 vCPUs (AMD EPYC)."]}